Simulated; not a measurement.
{"formula": "Li2Co3MnO8", "space_group": "C2/m", "property": "effective masses", "method": {"name": "r²SCAN+U without spin–orbit coupling or phonons, as the bare bands' conductivity masses, averaged over each edge's carriers at 300 K", "program": "The DFT code and BoltzTraP2 26.3.1"}, "notes": ["A carrier's mass is the harmonic mean over directions.", "The distance to the next band is the least at one k-point, among the states within 0.1 eV of the edge.", "The moments are held in their order, which a real crystal may have lost at 300 K. Another order, even of nearly the same energy, can halve or double a heavy mass.", "Values are capped at 50 mₑ. A heavier mass is only rough, and the interpolation's noise can make it far too light.", "These masses can depend strongly on the U, and with the same U two codes differed by a quarter in one of our tests. Real carriers in such a crystal may hop as small polarons, which are left out.", "The remaining notes are on the crystal's structure and ground state.", "In our tests on oxides, the gap in r²SCAN with a U missed measured ones by 0.5 eV on average, and was about as often too wide as too narrow.", "r²SCAN+U can choose the wrong magnetic order, or give one to a crystal that really has none.", "With a U, an order of the d orbitals can distort a crystal far more than it really does."], "caution": "Some of these results are doubtful; see the notes after them.", "structure": {"cell": {"a": 9.783, "b": 5.679, "c": 5.659, "beta": 125.31}, "sites": [["Li", "4i", 0.3712, 0, 0.1184], ["Co", "2a", 0, 0, 0], ["Co", "4f", 0.25, 0.25, 0.5], ["Mn", "2c", 0, 0, 0.5], ["O", "4i", 0.2333, 0, 0.2606], ["O", "4i", 0.2359, 0, 0.7101], ["O", "8j", 0.0108, 0.2231, 0.2587]], "relaxed_in": "r²SCAN+U (U = 2.3 eV on Co and 1.7 eV on Mn)", "starting_structure": "a calculated one from the Materials Project"}, "values": {"electron_mass_mₑ": 9.2, "electron_masses_by_direction_mₑ": {"at 18° from the normal to the ab plane": 4.8, "along b": 9.1, "at 18° from a": "over 50"}, "electron_density_of_states_mass_mₑ": 7.8, "effective_density_of_conduction_states_at_300_K_per_cm3": 5.5e+20, "distance_to_the_next_conduction_band_of_its_spin_eV": 0.07, "hole_mass_mₑ": 2.8, "hole_masses_by_direction_mₑ": {"at 9° from the normal to the bc plane": 2.0, "along b": 2.7, "at 9° from c": 5.3}, "hole_density_of_states_mass_mₑ": 2.7, "effective_density_of_valence_states_at_300_K_per_cm3": 1.1e+20, "distance_to_the_next_valence_band_of_its_spin_eV": 0.08}, "ground_state": {"method": "r²SCAN+U", "program": "dft", "energy_above_hull_meV_per_atom": 7, "magnetic_order": "antiferromagnetic"}, "notes_on_the_results": {"notes": ["Electrons: 4.84 mₑ at 18° from the normal to the ab plane, 9.06 along b and 110 at 18° from a, with a harmonic mean of 9.20. Their density-of-states mass, with all bands and valleys, is 7.79 mₑ. At the edge's own wavevector, the next band of its spin lies 0.59 eV higher. Among the states within 0.1 eV of the edge, that vertical distance falls to about 0.07 eV.", "The gap of these bands, 1.34 eV, is well under HSE06's, 2.36, but HSE06 can overstate the gaps of such compounds, so either may be the nearer.", "The magnetic cell is twice as large as the crystal's primitive cell. That folds the bands, so the next band can be the same one, brought from another wavevector.", "The remaining notes are on the crystal's structure and ground state.", "The crystal's structure is within 0.1 Å of space group R-3m.", "The crystal's relaxation began in space group R-3m with 14 atoms in the primitive cell, and didn't keep that symmetry."], "on_the_method": {"known_error": "We have no test on magnets or on bands as narrow as its electrons', whose masses depend strongly on the functional and the U, and whose real carriers often hop as small polarons."}}, "run_times": {"this_property": ["r²SCAN+U single point with band energies, 5 runs (28 atoms, 192 k-points, spin-polarised): from 53 s (bands at 72 k-points) to 5.5 min (bands at 320 k-points) on 16 vCPUs, summing to 15 min.", "BoltzTraP2, band interpolation and Boltzmann transport (28 atoms, 20 bands, 363 irreducible k-points): 17 s on 4 vCPUs (AMD EPYC).", "Together these used 4.1 vCPU-hours."]}}